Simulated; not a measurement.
{"formula": "CoAgZn6", "space_group": "Pmm2", "property": "relaxed structure and formation energy", "method": {"name": "r²SCAN", "program": "dft", "known_error": "On magnetic metals in our tests, it missed measured formation enthalpies by 0.08 eV per atom and volumes by 2% on average. Its competing phases and elements may have used any of our builds. Put on one zero, their energies agreed within 0.13 meV per atom in nine of ten, but about one magnetic run in fifty ended in another state."}, "notes": ["A learned potential took the relaxation's first steps, and DFT finished it. No distortion of lower symmetry was looked for, except any that an order of spins or orbitals brings, so the crystal may be unstable against one.", "The hull is built from a list of measured and predicted phases of these elements, in the same method. Most of those were relaxed by a learned potential and then loosely by DFT, which in a few left the potential's cell as it was.", "In our tests the cohesive energies of 22 transition metals missed by 0.4 eV per atom on average, and a compound carries its elements' errors in proportion.", "The states at the Fermi level are averaged over about 0.1 eV.", "A label such as Zn1 counts that element's sites, in the structure's order.", "The formation energy is relative to ferromagnetic fcc Co (lower in r²SCAN than its usual form), fcc Ag and hcp Zn.", "Our list of phases has no other structure of this formula, so none was compared.", "r²SCAN puts the magnetic metals Cr, Fe and Co too low in energy beside many of their compounds, so one that has been made can seem unstable, most of all where that element is among its competing phases. In our tests, the formation energies of CoSb, Co₂P, Zr₂Co, HfCo₂, FeGe, FeSi and Cr₃Si lay about 0.1 to 0.2 eV per atom above measured ones, but those of Pt's alloys with Cr or Fe (CrPt₃, FePt, FePt₃ and Fe₃Pt) lay about as far below.", "r²SCAN can give a metal moments that are too large, or that the real one lacks, and can choose the wrong order."], "caution": "Some of these results are doubtful; see the notes after them.", "values": {"formation_energy_eV_per_atom": -0.004, "energy_above_hull_meV_per_atom": 58, "cohesive_energy_eV_per_atom": 2.06, "band_gap_eV": 0.0, "states_at_fermi_level_per_eV_per_atom": 0.33, "unenhanced_sommerfeld_coefficient_mJ_per_K2_per_mol_of_atoms": 0.77, "density_g_per_cm3": 8.4, "volume_Å3_per_atom": 13.82, "magnetic_order": "antiferromagnetic", "kind_of_order_is_decided_in_this_method": true, "net_moment_μB_per_formula_unit": 0.0, "dimensions_of_bonding": 3, "is_polar": true, "nearest_neighbours_Å": {"Zn–Zn": 2.52, "Co–Zn": 2.57, "Ag–Zn": 2.69}, "neighbours": {"Co": "12 Zn at 2.57 to 2.73 Å [anticuboctahedron]", "Ag": "12 Zn at 2.69 to 2.81 Å [anticuboctahedron]", "Zn1": "8 Zn (4 at 2.64, 2 at 2.70 and 2 at 2.92 Å), 2 Ag at 2.69 Å and 2 Co at 2.71 Å [anticuboctahedron]", "Zn2": "2 Co at 2.57 Å, 8 Zn (2 at 2.62, 4 at 2.65 and 2 at 2.85 Å) and 2 Ag at 2.71 Å [anticuboctahedron]", "Zn3": "8 Zn at 2.52 to 2.92 Å, 2 Co at 2.70 and 2.73 Å and 2 Ag at 2.71 Å [anticuboctahedron]", "Zn4": "8 Zn at 2.60 to 2.85 Å, 2 Co at 2.62 Å and 2 Ag at 2.77 and 2.81 Å [anticuboctahedron]"}, "shortest_distances_of_other_pairs_Å": {"Co–Ag": 3.77}, "lowest_mixture_of_other_formulas": [{"formula": "Co2Zn11", "space_group": "I-43m", "share_of_atoms": 0.677, "formation_energy_eV_per_atom": -0.065, "structure_is_from": "the Materials Project"}, {"formula": "Ag6Zn7", "space_group": "R-3m", "share_of_atoms": 0.271, "formation_energy_eV_per_atom": -0.052, "structure_is_from": "Alexandria"}, {"formula": "Co2Zn3", "space_group": "P4_132", "share_of_atoms": 0.052, "formation_energy_eV_per_atom": -0.069, "structure_is_from": "our own calculations"}], "energy_above_that_mixture_meV_per_atom": 58}, "structure": {"cell": {"a": 4.239, "b": 5.415, "c": 4.817}, "sites": [["Co", "1a", 0, 0, 0], ["Ag", "1d", 0.5, 0.5, 0.3219], ["Zn", "1b", 0, 0.5, 0.9766], ["Zn", "1c", 0.5, 0, 0.3007], ["Zn", "2g", 0, 0.233, 0.5037], ["Zn", "2h", 0.5, 0.2399, 0.8272]], "relaxed_in": "r²SCAN", "before_relaxation": {"source": "a calculated one from the Open Quantum Materials Database", "space_group": "Pmm2", "cell": {"a": 4.306, "b": 5.39, "c": 4.837}, "sites": [["Co", "1a", 0, 0, 0], ["Ag", "1d", 0.5, 0.5, 0.3243], ["Zn", "1b", 0, 0.5, 0.9839], ["Zn", "1c", 0.5, 0, 0.2948], ["Zn", "2g", 0, 0.2326, 0.5033], ["Zn", "2h", 0.5, 0.2397, 0.8261]]}}, "notes_on_the_results": {"notes": ["Against the structure on which the magnetic orders were first compared, the lowest one's relaxation strains the crystal by up to 2.4% and shifts atoms by up to 0.06 Å."]}, "run_times": {"relaxation_and_ground_state": ["The learned potential PET-OMat, first guess at the structure, which DFT may not use (8 atoms): 10 s on 4 vCPUs (AMD EPYC).", "r²SCAN single point, 7 runs (8 atoms): from 21 s (420 k-points, light settings) to 59 s (420 k-points, spin-polarised, light settings) on 4 vCPUs (Intel Xeon), summing to 5.5 min.", "r²SCAN single point, 12 runs (spin-polarised): from 12 s (16 atoms, 210 k-points, light settings) to 91 s (16 atoms, 400 k-points) on 16 vCPUs, summing to 6.3 min.", "r²SCAN relaxation, 7 runs (spin-polarised): from 27 s (16 atoms, 180 k-points, 6 steps) to 2.9 min (16 atoms, 432 k-points, 4 steps) on 16 vCPUs, summing to 9.2 min.", "r²SCAN single point with band energies (16 atoms, 432 k-points, bands at 180 k-points, spin-polarised): 2.4 min on 16 vCPUs (Intel Xeon).", "Together these used 5.1 vCPU-hours."]}}